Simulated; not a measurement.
{"material": "amorphous SiO₂/largely crystalline HfO₂ with an oxide layer of 75% Ba and 25% Ga", "family": "dipole layers between amorphous silica and largely crystalline hafnia", "design": {"dopant": "Ba", "codopant": "Ga", "share": 25}, "added_cations_1e14_per_cm2": {"Ba": 5.44, "Ga": 1.81}, "method": "Learned potentials made this structure. NEP89 quenched the two films, and PET-MAD relaxed them, and then, with every mass set to 25 u, melted the middle of the stack at 5000 K, held it at 3200 K for 4.5 ps, cooled it to 1400 K in 9 ps and then to 100 K, and relaxed it. r²SCAN at 500 eV (PAW, Γ point, dipole correction) then relaxed it for up to 12 steps, towards 0.12 eV/Å. Atoms tagged 0 stayed where the potentials put them, and those tagged 2 moved as one body. The undoped stacks' and crystalline oxides' values were calculated beforehand in the DFT code, with the same PAW files. A threshold shift is the vacuum step of a blank, which is the same stack with a layer of HfO₂, less this stack's.", "check_against_measurements": "This method missed its check: for six elements, differences between mean shifts were 0.32 V off, where 0.25 was allowed and predicting no change gives 0.44. That supports a large change's direction, and not its size. The other quantities are unchecked. No measured shift was compared for Ba. No measured shift was compared for Ga.", "limits": "There is no silicon channel, gate metal or fixed charge, and the layer was put at the interface by hand. The potentials have no explicit long-range electrostatics. PET-MAD's energies favour large dipoles more than r²SCAN's do, so it probably exaggerates differences between layers. The slab's free faces can set its gap. The melt's height is fixed by an assumed volume for each oxide, which the added thickness mostly repeats.", "note": "This is one small glass. Its step scatters from glass to glass by 0.6 to 1.2 V, depending on the layer, so only the mean of many is a prediction. A state's shares are as the DFT code divides it among the atoms, and another division would give other shares.", "zero_of_the_shifts": "The blank only adds HfO₂ to HfO₂, which should shift nothing, yet its vacuum step lies 0.26 ± 0.05 V from that of the stack with no layer, for an unknown cause. So the zero of these shifts is unsure by about that much, and those from the blank were mostly more negative than the measured ones.", "threshold_shift_of_all_cells_V": {"mean": -0.986, "standard_error": 0.088, "cells": 128, "mean_from_the_stack_with_no_layer": -0.721}, "r2SCAN": {"vacuum_step_hafnia_less_silica_eV": 0.736, "slab_gap_eV": 3.308, "highest_filled_state_shares": {"Si": 0.0, "O": 0.96, "Hf": 0.04, "Ga": 0.0, "Ba": 0.0}, "lowest_empty_state_shares": {"Si": 0.27, "O": 0.67, "Hf": 0.01, "Ga": 0.01, "Ba": 0.04}, "threshold_shift_V": -2.758, "largest_force_left_eV_per_angstrom": 0.118, "dopants": {"Ba": {"effective_coordination_number": 5.28, "oxygen_bond_angstrom": 2.7, "share_of_its_oxygens_on_Si": 0.63, "share_of_its_oxygens_on_Hf": 0.41}, "Ga": {"effective_coordination_number": 3.84, "oxygen_bond_angstrom": 1.852, "share_of_its_oxygens_on_Si": 0.25, "share_of_its_oxygens_on_Hf": 0.62}}, "Si_O_Si_bridges": 43, "oxygens_on_one_Si": 10, "O_O_bonds": 0}, "structure_from_the_learned_potentials": {"cell_angstrom": [10.5, 10.5, 29.0], "elements": "Si O Si O Si O Si Si O O O Si O Si O O O Si O O O O Si O Si O O O O Si O O O O O O Si Si Si Si Si O O O O O Si O O O O O O O O O Si O O O Si Si O O O Si O Si O O Si Si O O Hf Hf O O Hf O Hf O O O O Hf Hf O Hf O Hf O O Hf O O O O O Hf O Hf O O O O Hf O O O O Hf O O Hf O O Hf Hf O O Hf O Hf Hf O Hf O O O Hf O O O Hf O O O O O O Hf Hf O O Ga O O O Ba Ba Ba Ba Ba O O O O Ga Ba O", "tags": "01010000111111011111110110011001001011101000011110000010000101001101001012122112212112211222111221112121111122121111221112221212122122122212122211111111111111111", "positions_angstrom": [[3.743, 9.258, 7.105], [5.068, 4.324, 10.379], [0.996, 9.025, 6.263], [3.876, 2.052, 10.871], [5.669, 6.847, 7.271], [3.729, 0.395, 7.318], [1.188, 6.043, 5.944], [9.689, 3.949, 5.712], [8.85, 1.438, 12.976], [2.039, 5.752, 11.499], [9.25, 9.866, 14.627], [8.729, 1.109, 9.168], [1.084, 7.582, 10.02], [1.601, 4.359, 10.663], [6.398, 7.084, 8.696], [6.169, 9.667, 10.443], [7.382, 5.273, 10.533], [9.214, 10.355, 13.094], [0.242, 4.64, 9.815], [8.774, 10.13, 9.836], [9.038, 6.745, 18.587], [9.237, 3.946, 12.614], [3.985, 4.706, 6.065], [0.15, 10.116, 12.381], [3.004, 2.2, 12.25], [5.349, 4.508, 5.139], [6.988, 3.467, 6.973], [9.047, 2.167, 10.372], [2.507, 0.653, 12.54], [10.188, 5.199, 8.378], [9.614, 4.097, 7.34], [2.173, 8.421, 12.178], [8.946, 6.193, 8.662], [3.477, 3.138, 6.304], [6.972, 2.889, 11.691], [4.702, 2.614, 8.385], [6.326, 4.346, 11.405], [7.669, 9.35, 10.748], [4.105, 3.194, 9.755], [4.295, 1.884, 7.001], [8.602, 2.682, 11.89], [2.595, 9.152, 5.956], [4.532, 5.652, 7.316], [8.241, 4.316, 5.007], [0.747, 9.041, 7.874], [2.694, 3.978, 9.521], [1.153, 7.174, 11.629], [7.978, 7.724, 10.608], [10.453, 7.021, 12.615], [8.18, 1.117, 5.969], [0.695, 7.567, 5.597], [9.844, 1.242, 7.978], [0.072, 10.287, 5.775], [0.232, 5.026, 5.126], [1.783, 10.058, 10.218], [2.716, 5.594, 5.54], [6.854, 4.629, 5.822], [5.634, 1.477, 6.188], [7.288, 1.22, 8.38], [5.958, 5.105, 12.748], [9.772, 1.103, 6.327], [1.649, 9.979, 11.856], [5.046, 8.304, 6.768], [3.22, 8.6, 8.498], [8.09, 9.493, 12.328], [7.688, 6.529, 9.574], [6.85, 6.189, 6.331], [1.674, 8.825, 9.154], [0.929, 5.877, 7.555], [10.278, 2.436, 5.528], [5.339, 8.512, 14.699], [7.044, 1.832, 6.884], [6.579, 7.949, 19.222], [3.048, 3.082, 21.98], [5.313, 9.687, 19.523], [1.8, 6.573, 23.567], [5.903, 4.828, 23.99], [9.053, 5.063, 16.105], [3.26, 9.596, 16.856], [0.653, 4.824, 23.993], [1.8, 3.076, 23.566], [4.811, 1.418, 20.164], [8.298, 3.075, 21.981], [7.215, 10.494, 19.181], [2.16, 3.398, 18.266], [9.712, 8.324, 22.462], [7.05, 3.076, 23.567], [1.441, 9.142, 17.434], [3.314, 1.76, 18.554], [0.656, 8.324, 23.987], [4.462, 8.328, 22.462], [5.577, 10.077, 22.177], [4.696, 4.867, 20.318], [5.761, 3.248, 19.778], [1.767, 5.105, 20.189], [0.655, 1.326, 23.99], [8.297, 6.579, 21.98], [7.941, 1.246, 16.612], [8.169, 8.605, 16.919], [1.134, 9.757, 19.401], [3.096, 4.829, 23.939], [5.74, 6.964, 17.593], [0.326, 6.572, 22.177], [2.042, 4.92, 15.57], [9.847, 10.244, 18.488], [6.73, 5.316, 17.828], [8.401, 8.725, 18.917], [9.974, 8.43, 20.282], [0.328, 3.076, 22.176], [3.046, 10.075, 21.979], [5.047, 9.017, 17.603], [9.713, 4.824, 22.464], [3.819, 6.214, 17.906], [9.732, 4.717, 20.201], [0.626, 3.166, 19.79], [1.833, 7.829, 19.772], [8.347, 1.329, 23.938], [1.799, 10.074, 23.564], [0.222, 6.492, 19.789], [9.718, 1.699, 20.327], [1.617, 1.306, 19.653], [9.713, 1.326, 22.463], [5.904, 1.326, 23.992], [7.048, 6.577, 23.566], [8.662, 1.446, 18.601], [3.097, 8.326, 23.937], [3.3, 6.418, 19.94], [3.096, 1.328, 23.932], [4.385, 8.156, 20.387], [8.344, 4.827, 23.935], [4.462, 4.827, 22.463], [7.554, 3.146, 19.017], [8.348, 8.327, 23.939], [8.296, 10.078, 21.981], [8.657, 4.81, 18.013], [5.576, 3.076, 22.178], [3.047, 6.576, 21.98], [5.905, 8.329, 23.989], [4.896, 2.929, 18.053], [0.324, 10.075, 22.177], [3.371, 1.051, 16.643], [4.464, 1.326, 22.461], [7.05, 10.076, 23.568], [5.576, 6.578, 22.175], [3.316, 10.167, 18.915], [2.271, 5.016, 17.34], [6.176, 9.899, 15.041], [3.751, 8.713, 15.125], [1.69, 3.17, 11.794], [10.433, 3.294, 14.984], [4.674, 7.885, 10.857], [3.689, 5.623, 13.861], [10.438, 7.426, 16.004], [8.028, 6.516, 13.277], [9.96, 3.046, 18.054], [5.866, 7.216, 15.611], [5.44, 7.972, 13.203], [0.813, 5.967, 17.92], [7.857, 10.073, 15.878], [5.5, 2.107, 15.475], [3.741, 2.833, 13.502]]}, "structure_after_r2SCAN": {"cell_angstrom": [10.5, 10.5, 29.0], "elements": "Si O Si O Si O Si Si O O O Si O Si O O O Si O O O O Si O Si O O O O Si O O O O O O Si Si Si Si Si O O O O O Si O O O O O O O O O Si O O O Si Si O O O Si O Si O O Si Si O O Hf Hf O O Hf O Hf O O O O Hf Hf O Hf O Hf O O Hf O O O O O Hf O Hf O O O O Hf O O O O Hf O O Hf O O Hf Hf O O Hf O Hf Hf O Hf O O O Hf O O O Hf O O O O O O Hf Hf O O Ga O O O Ba Ba Ba Ba Ba O O O O Ga Ba O", "tags": "01010000111111011111110110011001001011101000011110000010000101001101001012122112212112211222111221112121111122121111221112221212122122122212122211111111111111111", "positions_angstrom": [[3.743, 9.258, 7.105], [5.044, 4.244, 10.48], [0.996, 9.025, 6.263], [3.772, 1.971, 10.785], [5.669, 6.847, 7.271], [3.729, 0.395, 7.318], [1.188, 6.043, 5.944], [9.689, 3.949, 5.712], [8.994, 1.484, 12.915], [2.038, 5.75, 11.464], [9.323, 9.825, 14.442], [8.734, 1.069, 9.146], [1.082, 7.59, 10.009], [1.597, 4.368, 10.633], [6.398, 7.084, 8.696], [6.151, 9.646, 10.264], [7.313, 5.267, 10.524], [9.238, 10.374, 12.947], [0.235, 4.64, 9.797], [8.764, 10.066, 9.727], [9.079, 6.917, 18.225], [9.229, 3.992, 12.457], [3.985, 4.706, 6.065], [0.107, 10.052, 12.15], [2.926, 2.194, 12.173], [5.349, 4.508, 5.139], [6.988, 3.467, 6.973], [9.14, 2.115, 10.316], [2.428, 0.664, 12.542], [10.188, 5.199, 8.378], [9.614, 4.097, 7.34], [2.186, 8.428, 12.142], [8.946, 6.193, 8.662], [3.477, 3.138, 6.304], [7.041, 2.77, 11.542], [4.702, 2.614, 8.385], [6.372, 4.24, 11.419], [7.634, 9.34, 10.659], [4.084, 3.17, 9.758], [4.295, 1.884, 7.001], [8.674, 2.665, 11.803], [2.595, 9.152, 5.956], [4.532, 5.652, 7.316], [8.241, 4.316, 5.007], [0.747, 9.041, 7.874], [2.715, 4.019, 9.5], [1.166, 7.175, 11.619], [7.977, 7.721, 10.606], [10.478, 7.033, 12.616], [8.18, 1.117, 5.969], [0.695, 7.567, 5.597], [9.844, 1.242, 7.978], [0.072, 10.287, 5.775], [0.232, 5.026, 5.126], [1.851, 10.073, 10.17], [2.716, 5.594, 5.54], [6.854, 4.629, 5.822], [5.634, 1.477, 6.188], [7.288, 1.22, 8.38], [6.099, 4.802, 12.872], [9.772, 1.103, 6.327], [1.652, 9.972, 11.797], [5.046, 8.304, 6.768], [3.22, 8.6, 8.498], [8.01, 9.667, 12.201], [7.686, 6.521, 9.593], [6.85, 6.189, 6.331], [1.678, 8.825, 9.15], [0.929, 5.877, 7.555], [10.278, 2.436, 5.528], [5.496, 8.506, 14.379], [7.044, 1.832, 6.884], [6.675, 8.175, 18.981], [3.149, 3.289, 21.497], [5.405, 9.933, 19.132], [1.9, 6.781, 23.084], [6.003, 5.036, 23.507], [8.947, 5.181, 15.782], [3.428, 9.723, 16.405], [0.754, 5.032, 23.51], [1.901, 3.283, 23.084], [4.925, 1.701, 19.572], [8.398, 3.283, 21.498], [7.317, 10.689, 18.728], [2.279, 3.585, 17.789], [9.812, 8.531, 21.979], [7.15, 3.284, 23.084], [1.574, 9.353, 16.909], [3.456, 1.935, 18.01], [0.756, 8.532, 23.504], [4.563, 8.535, 21.979], [5.677, 10.285, 21.694], [4.714, 5.104, 19.846], [5.838, 3.617, 19.111], [1.847, 5.305, 19.705], [0.755, 1.534, 23.506], [8.397, 6.786, 21.497], [8.042, 1.349, 16.175], [8.053, 8.623, 16.628], [1.234, 9.949, 18.876], [3.196, 5.037, 23.456], [5.933, 7.171, 17.328], [0.426, 6.78, 21.694], [2.016, 5.153, 15.204], [9.927, 10.352, 17.966], [6.721, 5.42, 17.851], [8.479, 8.902, 18.588], [10.1, 8.64, 19.841], [0.428, 3.284, 21.693], [3.147, 10.283, 21.496], [5.203, 9.164, 17.214], [9.813, 5.032, 21.98], [3.936, 6.452, 17.448], [9.825, 4.875, 19.716], [0.769, 3.337, 19.335], [1.9, 8.024, 19.223], [8.447, 1.537, 23.455], [1.899, 10.282, 23.081], [0.299, 6.689, 19.359], [9.867, 1.84, 19.849], [1.726, 1.487, 19.07], [9.813, 1.534, 21.98], [6.005, 1.534, 23.509], [7.149, 6.784, 23.082], [8.78, 1.579, 18.161], [3.197, 8.534, 23.454], [3.377, 6.648, 19.482], [3.197, 1.535, 23.449], [4.433, 8.375, 19.906], [8.444, 5.035, 23.452], [4.563, 5.035, 21.98], [7.683, 3.239, 18.567], [8.448, 8.534, 23.456], [8.397, 10.285, 21.498], [8.72, 4.941, 17.728], [5.676, 3.284, 21.695], [3.148, 6.784, 21.497], [6.006, 8.536, 23.506], [4.975, 3.19, 17.418], [0.424, 10.283, 21.694], [3.575, 1.159, 16.127], [4.565, 1.534, 21.978], [7.151, 10.284, 23.085], [5.676, 6.786, 21.692], [3.433, 10.356, 18.427], [2.365, 5.245, 16.968], [6.268, 9.927, 14.662], [3.899, 8.69, 14.73], [1.609, 3.135, 11.702], [10.548, 3.399, 14.856], [4.65, 7.901, 10.744], [3.847, 5.69, 13.745], [10.555, 7.602, 15.616], [8.06, 6.365, 13.374], [10.072, 3.214, 17.6], [6.014, 7.227, 15.317], [5.668, 7.88, 12.914], [0.832, 6.113, 17.481], [7.875, 10.124, 15.613], [5.716, 2.248, 14.955], [3.7, 2.906, 13.341]]}, "run_times": ["melt and quench of 2 cells with the learned potential PET-MAD, 64 runs (161 atoms): 2,061 to 5,702 s each on 4 vCPUs (AMD EPYC, Intel Xeon).", "r²SCAN relaxation, 128 runs (161 atoms): 118 to 1,322 s each on 16 vCPUs (AMD EPYC, Intel Xeon).", "HSE06 single point, 4 runs (161 atoms): 533 to 965 s each on 16 vCPUs (AMD EPYC, Intel Xeon)."]}